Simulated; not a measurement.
{"material": "amorphous SiO₂/largely crystalline HfO₂ with an oxide layer of 75% Sr and 25% B", "family": "dipole layers between amorphous silica and largely crystalline hafnia", "design": {"dopant": "B", "codopant": "Sr", "share": 75}, "added_cations_1e14_per_cm2": {"B": 1.81, "Sr": 5.44}, "method": "Learned potentials made this structure. NEP89 quenched the two films, and PET-MAD relaxed them, and then, with every mass set to 25 u, melted the middle of the stack at 5000 K, held it at 3200 K for 4.5 ps, cooled it to 1400 K in 9 ps and then to 100 K, and relaxed it. r²SCAN at 500 eV (PAW, Γ point, dipole correction) then relaxed it for up to 12 steps, towards 0.12 eV/Å. Atoms tagged 0 stayed where the potentials put them, and those tagged 2 moved as one body. The undoped stacks' and crystalline oxides' values were calculated beforehand in the DFT code, with the same PAW files. A threshold shift is the vacuum step of a blank, which is the same stack with a layer of HfO₂, less this stack's.", "check_against_measurements": "This method missed its check: for six elements, differences between mean shifts were 0.32 V off, where 0.25 was allowed and predicting no change gives 0.44. That supports a large change's direction, and not its size. The other quantities are unchecked. No measured shift was compared for B. Measured with Sr alone, in other stacks: the most negative of five caps of unknown dose (Kirsch et al., Applied Physics Letters, 2008), whose shifts were 0.25 to 0.6 V in size (Sivasubramani et al., VLSI Symposium 2007).", "limits": "There is no silicon channel, gate metal or fixed charge, and the layer was put at the interface by hand. The potentials have no explicit long-range electrostatics. PET-MAD's energies favour large dipoles more than r²SCAN's do, so it probably exaggerates differences between layers. The slab's free faces can set its gap. The melt's height is fixed by an assumed volume for each oxide, which the added thickness mostly repeats.", "note": "This is one small glass. Its step scatters from glass to glass by 0.6 to 1.2 V, depending on the layer, so only the mean of many is a prediction. A state's shares are as the DFT code divides it among the atoms, and another division would give other shares.", "zero_of_the_shifts": "The blank only adds HfO₂ to HfO₂, which should shift nothing, yet its vacuum step lies 0.26 ± 0.05 V from that of the stack with no layer, for an unknown cause. So the zero of these shifts is unsure by about that much, and those from the blank were mostly more negative than the measured ones.", "threshold_shift_of_all_cells_V": {"mean": -0.932, "standard_error": 0.089, "cells": 127, "mean_from_the_stack_with_no_layer": -0.661}, "r2SCAN": {"vacuum_step_hafnia_less_silica_eV": 1.952, "slab_gap_eV": 2.575, "highest_filled_state_shares": {"O": 0.95, "Si": 0.0, "Hf": 0.05, "Sr": 0.01, "B": 0.0}, "lowest_empty_state_shares": {"O": 0.66, "Si": 0.32, "Hf": 0.0, "Sr": 0.01, "B": 0.0}, "threshold_shift_V": -2.406, "largest_force_left_eV_per_angstrom": 0.08, "dopants": {"B": {"effective_coordination_number": 2.76, "oxygen_bond_angstrom": 1.375, "share_of_its_oxygens_on_Si": 0.5, "share_of_its_oxygens_on_Hf": 0.33}, "Sr": {"effective_coordination_number": 5.72, "oxygen_bond_angstrom": 2.545, "share_of_its_oxygens_on_Si": 0.32, "share_of_its_oxygens_on_Hf": 0.75}}, "Si_O_Si_bridges": 44, "oxygens_on_one_Si": 8, "O_O_bonds": 0}, "structure_from_the_learned_potentials": {"cell_angstrom": [10.5, 10.5, 29.0], "elements": "O O Si Si Si O O O Si O O Si O O Si O Si O Si Si O O O O O Si O Si O O O O Si O Si Si O O Si O O O O Si O O O O O O Si O O Si O O O O O O Si O Si O Si Si O O O Si Si O O O O O O O Hf O O Hf O Hf O Hf Hf O Hf O Hf Hf O O Hf O O O Hf O O O O O O Hf O O Hf O O Hf O O Hf O Hf O Hf O Hf Hf Hf O Hf O Hf O O O Hf O O O O O O O O O Hf O O Hf Sr Sr O Sr O Sr B O O B O O O O Sr O Sr", "tags": "11100011100110011011101000011110000000100010011110101111001111101011100022111121112122111221121122212221122111211111211112212211121212112211111211111111111111111", "positions_angstrom": [[7.472, 8.903, 10.087], [10.454, 2.436, 12.35], [1.148, 7.465, 10.331], [5.177, 0.056, 6.799], [10.236, 8.836, 7.185], [8.065, 0.122, 8.498], [4.168, 5.309, 12.158], [3.459, 0.506, 10.19], [7.58, 1.375, 9.593], [1.141, 4.42, 7.578], [4.697, 5.555, 5.618], [2.731, 5.266, 11.377], [8.742, 1.898, 10.546], [2.021, 5.082, 5.214], [1.091, 3.98, 6.012], [2.195, 8.681, 10.118], [6.527, 2.186, 13.877], [6.965, 6.523, 6.762], [9.129, 1.492, 12.122], [5.488, 3.484, 9.073], [2.919, 5.055, 9.742], [5.476, 10.496, 8.362], [8.428, 6.928, 9.157], [4.266, 1.364, 6.4], [8.49, 2.088, 6.769], [3.159, 6.142, 5.744], [2.283, 10.496, 5.428], [6.031, 9.823, 9.779], [5.041, 4.258, 16.563], [1.64, 2.345, 10.194], [0.973, 6.515, 9.059], [9.384, 10.019, 6.389], [2.674, 8.983, 5.942], [4.204, 9.258, 6.519], [2.622, 1.268, 6.412], [8.585, 3.684, 6.425], [8.774, 4.814, 7.606], [2.877, 6.382, 7.331], [2.825, 1.68, 9.31], [6.706, 0.15, 6.193], [2.934, 7.616, 5.06], [1.292, 8.655, 6.774], [2.475, 1.599, 12.595], [8.154, 0.487, 6.92], [1.854, 2.555, 5.834], [9.39, 10.457, 12.331], [4.058, 2.699, 8.977], [8.004, 2.223, 13.135], [6.774, 2.517, 8.772], [9.471, 7.399, 6.992], [5.553, 4.37, 12.124], [7.084, 4.106, 5.835], [5.758, 4.105, 10.54], [1.462, 2.573, 11.809], [6.482, 0.657, 10.574], [7.594, 9.089, 14.405], [10.009, 3.853, 5.579], [5.543, 4.683, 7.982], [5.989, 0.698, 14.205], [10.113, 7.929, 10.846], [9.021, 8.384, 9.654], [1.614, 0.096, 14.253], [6.004, 9.546, 14.478], [2.164, 1.002, 7.972], [3.335, 9.572, 10.867], [2.068, 5.464, 8.395], [1.883, 4.107, 12.066], [4.86, 8.965, 10.544], [6.701, 5.25, 12.852], [8.352, 6.4, 7.624], [6.032, 5.204, 6.508], [10.206, 9.215, 8.765], [9.32, 3.268, 22.295], [1.814, 10.129, 21.676], [10.098, 3.018, 18.153], [10.472, 8.36, 15.438], [9.617, 10.455, 18.433], [0.196, 8.49, 19.681], [3.257, 8.529, 22.125], [7.769, 8.926, 17.138], [7.726, 4.263, 20.363], [8.799, 8.464, 18.819], [9.899, 8.613, 23.94], [5.937, 3.697, 21.036], [1.845, 1.534, 23.601], [3.026, 1.493, 21.938], [6.292, 10.411, 17.474], [4.986, 5.671, 21.005], [3.368, 1.588, 18.583], [4.074, 3.311, 22.091], [8.632, 1.35, 22.091], [0.527, 0.068, 19.943], [2.961, 8.046, 20.154], [6.756, 4.685, 22.836], [5.935, 10.399, 20.947], [8.931, 6.775, 13.643], [9.711, 6.963, 22.054], [7.158, 7.676, 23.866], [5.882, 6.549, 22.915], [7.508, 6.913, 18.859], [9.825, 10.104, 21.8], [1.45, 3.485, 21.802], [1.926, 8.581, 23.755], [6.684, 1.912, 21.574], [6.766, 3.266, 15.119], [0.571, 6.855, 23.515], [1.668, 6.744, 21.816], [1.838, 1.712, 20.173], [0.83, 6.554, 16.148], [2.528, 5.007, 20.015], [1.838, 4.96, 23.824], [8.381, 5.064, 14.365], [4.762, 6.576, 18.272], [7.104, 3.346, 17.489], [8.445, 1.826, 18.409], [5.463, 9.198, 19.023], [8.665, 5.172, 22.056], [4.595, 0.924, 17.228], [0.907, 3.521, 19.646], [2.481, 6.893, 15.212], [1.298, 6.808, 19.796], [2.968, 5.105, 22.116], [0.457, 3.317, 23.496], [4.839, 3.427, 19.281], [8.328, 8.472, 22.461], [9.841, 1.352, 23.783], [5.901, 7.317, 19.863], [10.396, 5.259, 19.99], [9.659, 1.648, 20.306], [7.324, 10.266, 22.459], [3.87, 4.806, 18.34], [9.861, 5.143, 23.836], [4.297, 1.014, 20.21], [5.342, 8.32, 21.678], [7.347, 6.773, 21.486], [10.062, 5.086, 15.45], [3.887, 6.696, 23.176], [4.253, 10.453, 22.363], [1.829, 6.631, 11.574], [9.704, 7.122, 17.427], [8.52, 7.836, 15.684], [6.906, 0.84, 19.228], [2.359, 3.324, 18.076], [0.633, 10.202, 23.389], [4.803, 6.535, 15.061], [0.284, 0.366, 16.29], [2.804, 9.734, 12.395], [3.437, 8.63, 17.726], [5.389, 9.183, 15.944], [7.141, 7.678, 12.275], [2.312, 0.349, 13.165], [5.44, 2.939, 12.89], [7.408, 6.087, 15.692], [6.241, 3.603, 16.488], [5.305, 8.541, 13.443], [1.915, 0.117, 18.212], [7.677, 9.0, 20.393], [7.899, 0.961, 16.736], [0.405, 8.712, 13.167], [1.896, 6.411, 17.869], [8.639, 5.059, 18.147]]}, "structure_after_r2SCAN": {"cell_angstrom": [10.5, 10.5, 29.0], "elements": "O O Si Si Si O O O Si O O Si O O Si O Si O Si Si O O O O O Si O Si O O O O Si O Si Si O O Si O O O O Si O O O O O O Si O O Si O O O O O O Si O Si O Si Si O O O Si Si O O O O O O O Hf O O Hf O Hf O Hf Hf O Hf O Hf Hf O O Hf O O O Hf O O O O O O Hf O O Hf O O Hf O O Hf O Hf O Hf O Hf Hf Hf O Hf O Hf O O O Hf O O O O O O O O O Hf O O Hf Sr Sr O Sr O Sr B O O B O O O O Sr O Sr", "tags": "11100011100110011011101000011110000000100010011110101111001111101011100022111121112122111221121122212221122111211111211112212211121212112211111211111111111111111", "positions_angstrom": [[7.458, 8.897, 10.08], [10.367, 2.323, 12.364], [1.15, 7.465, 10.317], [5.177, 0.056, 6.799], [10.236, 8.836, 7.185], [8.065, 0.122, 8.498], [4.088, 5.174, 12.142], [3.468, 0.487, 10.18], [7.552, 1.359, 9.595], [1.141, 4.42, 7.578], [4.697, 5.555, 5.618], [2.659, 5.206, 11.374], [8.709, 1.861, 10.549], [2.021, 5.082, 5.214], [1.091, 3.98, 6.012], [2.21, 8.664, 10.09], [6.375, 2.033, 13.796], [6.965, 6.523, 6.762], [9.068, 1.334, 12.112], [5.462, 3.462, 9.054], [2.877, 5.006, 9.733], [5.476, 10.496, 8.362], [8.426, 6.94, 9.146], [4.266, 1.364, 6.4], [8.49, 2.088, 6.769], [3.159, 6.142, 5.744], [2.283, 10.496, 5.428], [6.019, 9.803, 9.785], [4.755, 4.155, 16.412], [1.599, 2.288, 10.205], [0.981, 6.53, 9.027], [9.384, 10.019, 6.389], [2.674, 8.983, 5.942], [4.204, 9.258, 6.519], [2.622, 1.268, 6.412], [8.585, 3.684, 6.425], [8.774, 4.814, 7.606], [2.877, 6.382, 7.331], [2.806, 1.662, 9.334], [6.706, 0.15, 6.193], [2.934, 7.616, 5.06], [1.292, 8.655, 6.774], [2.399, 1.592, 12.623], [8.154, 0.487, 6.92], [1.854, 2.555, 5.834], [9.393, 10.299, 12.204], [4.028, 2.686, 8.95], [7.889, 1.956, 13.122], [6.745, 2.493, 8.753], [9.471, 7.399, 6.992], [5.491, 4.282, 12.074], [7.084, 4.106, 5.835], [5.727, 4.128, 10.48], [1.366, 2.525, 11.826], [6.448, 0.644, 10.566], [7.298, 9.03, 14.287], [10.009, 3.853, 5.579], [5.543, 4.683, 7.982], [5.694, 0.592, 14.072], [10.129, 7.898, 10.839], [9.026, 8.391, 9.692], [1.533, 0.031, 14.238], [5.701, 9.439, 14.353], [2.164, 1.002, 7.972], [3.33, 9.555, 10.875], [2.068, 5.464, 8.395], [1.728, 4.086, 12.023], [4.849, 8.941, 10.521], [6.657, 5.146, 12.758], [8.352, 6.4, 7.624], [6.032, 5.204, 6.508], [10.206, 9.215, 8.765], [8.986, 3.152, 22.16], [1.48, 10.012, 21.541], [9.783, 2.888, 18.007], [10.212, 8.397, 15.434], [9.278, 10.358, 18.309], [-0.122, 8.384, 19.547], [2.922, 8.413, 21.99], [7.427, 8.828, 17.042], [7.392, 4.131, 20.217], [8.473, 8.37, 18.715], [9.564, 8.496, 23.804], [5.614, 3.567, 20.926], [1.51, 1.418, 23.466], [2.691, 1.376, 21.803], [5.955, 10.304, 17.371], [4.639, 5.548, 20.812], [3.068, 1.531, 18.473], [3.739, 3.194, 21.956], [8.297, 1.233, 21.955], [0.206, -0.027, 19.817], [2.638, 7.929, 20.014], [6.421, 4.569, 22.7], [5.597, 10.277, 20.833], [8.802, 6.719, 13.634], [9.376, 6.846, 21.919], [6.823, 7.559, 23.731], [5.548, 6.433, 22.779], [7.184, 6.812, 18.724], [9.491, 9.988, 21.664], [1.115, 3.368, 21.666], [1.591, 8.464, 23.62], [6.343, 1.789, 21.45], [6.534, 3.161, 15.0], [0.237, 6.739, 23.38], [1.334, 6.628, 21.681], [1.527, 1.622, 20.031], [0.523, 6.474, 16.07], [2.187, 4.907, 19.879], [1.503, 4.843, 23.689], [8.177, 5.015, 14.338], [4.436, 6.486, 18.047], [6.797, 3.245, 17.378], [8.114, 1.713, 18.286], [5.133, 9.081, 18.899], [8.33, 5.056, 21.921], [4.223, 0.76, 17.114], [0.563, 3.403, 19.517], [2.041, 6.909, 14.934], [0.968, 6.707, 19.678], [2.634, 4.989, 21.98], [0.122, 3.201, 23.36], [4.498, 3.277, 19.148], [7.993, 8.356, 22.326], [9.506, 1.236, 23.648], [5.567, 7.202, 19.718], [10.071, 5.156, 19.835], [9.36, 1.56, 20.178], [6.99, 10.149, 22.324], [3.545, 4.71, 18.281], [9.527, 5.027, 23.701], [3.965, 0.889, 20.08], [5.007, 8.204, 21.542], [7.003, 6.661, 21.344], [9.833, 4.933, 15.419], [3.552, 6.579, 23.041], [3.918, 10.337, 22.228], [1.83, 6.611, 11.542], [9.39, 7.03, 17.29], [8.271, 7.833, 15.59], [6.58, 0.732, 19.104], [2.049, 3.258, 17.929], [0.298, 10.086, 23.254], [4.498, 6.516, 15.244], [0.019, 0.381, 16.201], [2.762, 9.739, 12.373], [3.077, 8.628, 17.677], [5.068, 9.07, 15.804], [7.002, 7.608, 12.261], [2.234, 0.328, 13.17], [5.388, 2.806, 12.715], [7.157, 6.057, 15.592], [5.951, 3.502, 16.366], [5.052, 8.408, 13.308], [1.57, 0.045, 18.099], [7.338, 8.892, 20.256], [7.522, 0.868, 16.602], [0.603, 8.44, 13.296], [1.625, 6.346, 17.723], [8.317, 4.962, 18.032]]}, "run_times": ["melt and quench of 2 cells with the learned potential PET-MAD, 64 runs (161 atoms): 2,542 to 6,473 s each on 4 vCPUs (AMD EPYC, Intel Xeon).", "r²SCAN relaxation, 127 runs (161 atoms): 115 to 875 s each on 16 vCPUs (AMD EPYC, Intel Xeon).", "HSE06 single point, 4 runs (161 atoms): 391 to 465 s each on 16 vCPUs (AMD EPYC)."]}